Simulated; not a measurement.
{"formula": "Y8SeS3", "space_group": "R-3m", "property": "electric field gradients and quadrupole couplings", "method": {"name": "r²SCAN+rVV10", "program": "dft", "known_error": "These runs use the DFT code's usual PAW data, as the ground state did."}, "notes": ["The gradients are for atoms at rest. Vzz is the tensor's principal value of largest size. A coupling is the size of eQVzz/h, for the isotope's tabulated quadrupole moment Q (Stone, IAEA, INDC(NDS)-0833, 2021). A site's number counts its element's sites in the structure's order.", "The gradients are those of the magnetic state, whose order, uneven filling of the orbitals or slight distortion can give a site a gradient or an asymmetry that the structure's symmetry forbids. Where it makes a site's atoms differ, the largest is given. An NQR line leaves out the hyperfine field of that order, which would split it."], "caution": "Some of these results are doubtful; see the notes after them.", "values": {"sites": {"Y1": {"Vzz_1e21_V_per_m2": -1.32, "asymmetry": 0.0}, "Y2": {"Vzz_1e21_V_per_m2": -1.22, "asymmetry": 0.0}, "Se": {"Vzz_1e21_V_per_m2": 2.14, "asymmetry": 0.0}, "S": {"Vzz_1e21_V_per_m2": 0.75, "asymmetry": 0.72, "Vzz_axis": "along c", "isotope": "33S", "quadrupole_coupling_size_MHz": 1.25, "highest_NQR_line_MHz": 0.676}}}, "structure": {"cell": {"a": 7.614, "c": 18.85}, "sites": [["Y", "6c", 0, 0, 0.2474], ["Y", "18h", 0.1621, 0.8379, 0.579], ["Se", "3a", 0, 0, 0], ["S", "9e", 0.5, 0, 0]], "relaxed_in": "r²SCAN+rVV10", "starting_structure": "a calculated one from the Alexandria database"}, "ground_state": {"method": "r²SCAN+rVV10", "program": "dft", "energy_above_hull_meV_per_atom": 51, "magnetic_order": "antiferromagnetic"}, "notes_on_the_results": {"notes": ["At Y1, Y2 and Se, a coarser mesh of k-points may change the gradient by up to a quarter, or by 0.04 × 10²¹ V/m² where it is small.", "The remaining notes are on the crystal's structure and ground state.", "Only some starts reach its moments, and DFT often gives such a metal moments that the real one lacks, so this one's may not be real."]}, "run_times": {"this_property": ["r²SCAN+rVV10 single point with electric field gradients (12 atoms, 9×9×9 k-mesh, spin-polarised): 3.1 min on 16 vCPUs (Intel Xeon).", "r²SCAN+rVV10 single point with electric field gradients on a coarser k-mesh as a check (12 atoms, 7×7×7 k-mesh, spin-polarised): 5.7 min on 4 vCPUs (Intel Xeon).", "Together these used 72 vCPU-minutes."]}}